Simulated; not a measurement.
{"formula": "TiTaO4", "space_group": "I4_1md", "property": "surface energy and band edges", "of": {"face": "(1 0 1)", "terminations": ["Ti, with O at 0.84 Å beneath it as cut", "O, with TaO2 at 0.23 Å beneath it as cut"]}, "method": {"name": "r²SCAN+U (U = 1.4 eV on Ti) on a slab", "program": "dft"}, "notes": ["Those differ slightly, which adds to the error of any difference between the runs, and can by itself fail a check.", "The cut breaks 13.2 Ti–O (1.99 to 2.09 Å) and 3.3 Ta–O (2.03 Å) bonds per nm², for the two new faces together.", "The slab's two sides differ, so its energy and stress are their means, and any pair of numbers is in the order of the terminations.", "With a U, the d or f electrons at a face may have several states, and no other was sought.", "The slab is bare and stoichiometric. A learned potential (PET-OMat) chose its cut.", "The values leave out spin–orbit coupling.", "The remaining notes are on the crystal's structure and ground state.", "r²SCAN+U can choose the wrong magnetic order, or give one to a crystal that really has none.", "A U can give moments to a compound with one d electron that really has none, as it does the metal SrVO₃, and VO₂, whose ions really pair."], "caution": "Some of these results are doubtful; see the notes after them.", "values": {"mean_surface_energy_J_per_m2": null, "ionisation_energy_eV": null, "electron_affinity_eV": null}, "structure": {"cell": {"a": 6.654, "c": 6.193}, "sites": [["Ti", "4a", 0, 0, 0], ["Ta", "4a", 0, 0, 0.4888], ["O", "8b", 0, 0.198, 0.7374], ["O", "8b", 0, 0.2017, 0.2633]], "relaxed_in": "r²SCAN+U (U = 1.4 eV on Ti)", "starting_structure": "a calculated one from the Materials Project", "slab": {"atoms": 72, "thickness_A": 27.2, "surface_cell": {"a": 5.63, "b": 5.63, "gamma": 107.6}}}, "ground_state": {"method": "r²SCAN+U", "program": "dft", "energy_above_hull_meV_per_atom": 0, "magnetic_order": "antiferromagnetic"}, "notes_on_the_results": {"notes": ["As cut, the slab has an electric field inside, from a polar cut or from charge that passes between its sides, and it wasn't relaxed. Another termination of this face needn't have one. Such a field tilts a slab's levels, and makes its energy depend on its thickness. So its figures are unreliable, and none is given as a value."], "on_the_method": {"known_error": "None applies, since it gives no value."}}, "run_times": {"this_property": ["The learned potential PET-OMat, first guess at the structure, which DFT may not use (24 atoms): 11 s on 4 vCPUs (AMD EPYC).", "The learned potential PET-OMat, screening and relaxations of candidate slabs, 6 runs: from 8 s (at most 96 atoms) to 6.9 min (at most 200 atoms, 5 faces) on 16 vCPUs, summing to 18 min.", "r²SCAN+U relaxation in a fixed cell, 9 runs (spin-polarised): from 36 s (24 atoms, 48 k-points, 6 steps) to 19 min (144 atoms, 9 k-points, cell with vacuum, 7 steps) on 16 vCPUs, summing to 55 min.", "r²SCAN+U relaxation in a fixed cell, 3 runs (spin-polarised): from 5.6 min (24 atoms, 775 k-points, 6 steps) to 1.7 h (192 atoms, 12 k-points, cell with vacuum, 12 steps) on 32 vCPUs, summing to 2.7 h.", "r²SCAN+U single point, 19 runs (spin-polarised): from 12 s (24 atoms, 48 k-points) to 24 min (144 atoms, 8 k-points, cell with vacuum) on 16 vCPUs, summing to 79 min.", "r²SCAN+U single point, 3 runs (spin-polarised, cell with vacuum): from 11 min (72 atoms, 100 k-points) to 37 min (144 atoms, 50 k-points) on 32 vCPUs, summing to 85 min.", "r²SCAN+U single point with band energies, 2 runs (spin-polarised, cell with vacuum): 5.7 min (120 atoms, 8 k-points, bands at 22 k-points) and 13 min (144 atoms, 16 k-points, bands at 14 k-points) on 16 vCPUs (AMD EPYC).", "r²SCAN+U single point with band energies (24 atoms, 30 k-points, bands at 1 k-point, spin-polarised): 19 s on 4 vCPUs (AMD EPYC).", "r²SCAN+U single point with band energies (192 atoms, 25 k-points, bands at 14 k-points, spin-polarised, cell with vacuum): 28 min on 32 vCPUs (Intel Xeon).", "HSE06 single point with band energies (24 atoms, 30 k-points, bands at 3 k-points, spin-polarised): 1.7 min on 16 vCPUs (AMD EPYC).", "HSE06 single point, 2 runs (4 k-points, spin-polarised, cell with vacuum): 1.8 h (96 atoms) and 5.8 h (120 atoms) on 32 vCPUs (AMD EPYC).", "HSE06 single point, unfinished (72 atoms, 6 k-points, spin-polarised, cell with vacuum): 20 h on 16 vCPUs (AMD EPYC).", "r²SCAN+U single point, with its SCF unconverged (192 atoms, 4 k-points, spin-polarised, cell with vacuum): 59 min on 32 vCPUs (Intel Xeon).", "r²SCAN+U single point (192 atoms, 4 k-points, spin-polarised, cell with vacuum): 15 h on 32 vCPUs (Intel Xeon).", "HSE06 single point, with its SCF unconverged (120 atoms, 4 k-points, spin-polarised, cell with vacuum): 42 min on 32 vCPUs (Intel Xeon).", "Together these used 1288 vCPU-hours.", "These runs were for 5 cuts of its faces together."]}}